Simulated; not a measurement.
{"formula": "Rh2MnGe", "space_group": "Fm-3m", "property": "formation and cohesive energy", "units": {"formation energy": "eV per atom", "cohesive energy": "eV per atom"}, "notes": ["These energies are for 0 K, without zero-point motion, and without spin–orbit coupling unless their method names it.", "The starting structure is a calculated one from the Materials Project, with 4 atoms in the primitive cell.", "Each ground state has the lowest of a few collinear magnetic orders, which needn't be the real crystal's.", "A method without structure_from relaxed the crystal itself. Its time sums all of its runs on this crystal, with any search of magnetic orders. A method with structure_from starts from that ground state, whose runs its time leaves out, and so does one with relaxed_again_from, which then relaxes the crystal by its own method. Runs on elements and free atoms, which many crystals share, are mostly left out too. Machines differ, so like runs' times can differ severalfold. K-points are counted before symmetry."], "calculated": {"learned potentials": [{"method": "MACE-MPA-0 (a learned potential that was trained on PBE), at its own relaxed structure and not DFT's", "program": "UPET 0.3.1; MACE 0.3.16; ASE 3.30", "values": {"formation energy": -0.444}, "vCPU_hours": 0.36, "longest_run": "The learned potentials MACE-MPA-0, PET-MAD, PET-OMat and PET-OMATPES, relaxation in each (8 atoms): 40 s on 4 vCPUs (AMD EPYC)", "time_is_shared_with": ["PET-OMATPES", "PET-OMat"]}, {"method": "PET-OMat (a learned potential that was trained on PBE), at its own relaxed structure and not DFT's", "program": "UPET 0.3.1; MACE 0.3.16; ASE 3.30", "values": {"formation energy": -0.415}, "vCPU_hours": 0.36, "longest_run": "The learned potentials MACE-MPA-0, PET-MAD, PET-OMat and PET-OMATPES, relaxation in each (8 atoms): 40 s on 4 vCPUs (AMD EPYC)", "time_is_shared_with": ["PET-OMATPES", "MACE-MPA-0"]}, {"method": "PET-OMATPES (a learned potential that was trained on r²SCAN), at its own relaxed structure and not DFT's", "program": "UPET 0.3.1; MACE 0.3.16; ASE 3.30", "notes": ["In our tests against r²SCAN, PET-OMATPES's formation energies were typically 0.05 eV too low for each Mn (with a scatter of 0.07)."], "values": {"formation energy": -0.627}, "vCPU_hours": 0.36, "longest_run": "The learned potentials MACE-MPA-0, PET-MAD, PET-OMat and PET-OMATPES, relaxation in each (8 atoms): 40 s on 4 vCPUs (AMD EPYC)", "time_is_shared_with": ["PET-OMat", "MACE-MPA-0"]}], "the local density approximation": [{"method": "LDA", "program": "our DFT code", "notes": ["Its PAW files were made for PBE, and in tests two programs' LDA formation energies typically differed by 0.01 eV per atom, and by 0.02 in oxides."], "values": {"formation energy": -0.339}, "magnetic_order": "antiferromagnetic", "vCPU_hours": 0.51, "longest_run": "Our DFT code, LDA relaxation (8 atoms, 392 k-points, spin-polarised, 10 steps): 54 s on 4 vCPUs (Intel Xeon)"}], "GGAs": [{"method": "AM05", "program": "VASP 6.6.1", "values": {"formation energy": -0.436}, "magnetic_order": "antiferromagnetic", "notes_on_the_results": {"notes": ["Its formation energy is from fcc Rh (space group Fm-3m), fcc Mn (space group Fm-3m, not its usual form) and Ge (space group Fd-3m)."]}}, {"method": "BLYP", "program": "our DFT code", "values": {"formation energy": -0.32}, "magnetic_order": "antiferromagnetic", "vCPU_hours": 0.52, "longest_run": "Our DFT code, BLYP relaxation (8 atoms, 288 k-points, spin-polarised, 8 steps): 45 s on 4 vCPUs (Intel Xeon)"}, {"method": "PBE", "program": "VASP 6.6.1", "values": {"formation energy": -0.424}, "magnetic_order": "antiferromagnetic"}, {"method": "PBE", "program": "our DFT code", "values": {"formation energy": -0.428}, "magnetic_order": "antiferromagnetic", "vCPU_hours": 0.44, "longest_run": "Our DFT code, PBE relaxation (8 atoms, 360 k-points, spin-polarised, 8 steps): 42 s on 4 vCPUs (Intel Xeon)"}, {"method": "PBEsol", "program": "our DFT code", "values": {"formation energy": -0.416}, "magnetic_order": "antiferromagnetic", "vCPU_hours": 0.59, "longest_run": "Our DFT code, PBEsol relaxation (8 atoms, 392 k-points, spin-polarised, 9 steps): 51 s on 4 vCPUs (Intel Xeon)"}, {"method": "PBEsol", "program": "VASP 6.6.1", "values": {"formation energy": -0.41}, "magnetic_order": "antiferromagnetic"}, {"method": "revPBE", "program": "our DFT code", "values": {"formation energy": -0.452}, "magnetic_order": "antiferromagnetic", "vCPU_hours": 0.46, "longest_run": "Our DFT code, revPBE relaxation (8 atoms, 384 k-points, spin-polarised, 5 steps): 37 s on 4 vCPUs (Intel Xeon)"}, {"method": "RPBE", "program": "our DFT code", "values": {"formation energy": -0.46}, "magnetic_order": "antiferromagnetic", "vCPU_hours": 0.5, "longest_run": "Our DFT code, RPBE relaxation (8 atoms, 384 k-points, spin-polarised, 7 steps): 40 s on 4 vCPUs (Intel Xeon)"}], "GGAs with dispersion forces": [{"method": "BEEF-vdW", "program": "VASP 6.6.1", "values": {"formation energy": -0.475}, "magnetic_order": "antiferromagnetic"}, {"method": "optB86b-vdW", "program": "VASP 6.6.1", "values": {"formation energy": -0.428}, "magnetic_order": "antiferromagnetic"}, {"method": "optB88-vdW", "program": "VASP 6.6.1", "values": {"formation energy": -0.397}, "magnetic_order": "antiferromagnetic"}, {"method": "PBE+D3", "program": "our DFT code", "values": {"formation energy": -0.466}, "magnetic_order": "antiferromagnetic", "vCPU_hours": 0.52, "longest_run": "Our DFT code, PBE+D3 relaxation (8 atoms, 360 k-points, spin-polarised, 9 steps): 45 s on 4 vCPUs (Intel Xeon)"}, {"method": "rev-vdW-DF2", "program": "VASP 6.6.1", "values": {"formation energy": -0.412}, "magnetic_order": "antiferromagnetic"}, {"method": "revPBE+D3", "program": "our DFT code", "values": {"formation energy": -0.505}, "magnetic_order": "antiferromagnetic", "vCPU_hours": 0.51, "longest_run": "Our DFT code, revPBE+D3 relaxation (8 atoms, 384 k-points, spin-polarised, 5 steps): 36 s on 4 vCPUs (Intel Xeon)"}, {"method": "rVV10", "program": "VASP 6.6.1", "values": {"formation energy": -0.358}, "magnetic_order": "antiferromagnetic"}, {"method": "vdW-DF-cx", "program": "VASP 6.6.1", "values": {"formation energy": -0.44}, "magnetic_order": "antiferromagnetic", "notes_on_the_results": {"notes": ["Its formation energy is from fcc Rh (space group Fm-3m), antiferromagnetic fcc Mn (space group Fm-3m, not its usual form) and Ge (space group Fd-3m)."]}}, {"method": "vdW-DF2", "program": "VASP 6.6.1", "values": {"formation energy": -0.285}, "magnetic_order": "antiferromagnetic"}, {"method": "vdW-DF3-opt2", "program": "VASP 6.6.1", "values": {"formation energy": -0.408}, "magnetic_order": "antiferromagnetic", "notes_on_the_results": {"notes": ["Its formation energy is from fcc Rh (space group Fm-3m), antiferromagnetic fcc Mn (space group Fm-3m, not its usual form) and Ge (space group Fd-3m)."]}}, {"method": "BEEF-vdW, with its ensemble's spread", "program": "VASP 6.6.1", "relaxed_again_from": "r²SCAN", "magnetic_order_of_its_ground_state": "ferromagnetic", "uncertainty_of_the_calculation": {"formation energy": 0.14}, "values": {"formation energy": -0.471}}], "meta-GGAs": [{"method": "LAK", "program": "VASP 6.6.1", "values": {"formation energy": -0.614}, "magnetic_order": "ferromagnetic"}, {"method": "MS2", "program": "VASP 6.6.1", "notes": ["In our tests on magnetic metals, MS2's runs in VASP on one structure settled in states up to 0.17 eV per atom apart."], "values": {"formation energy": -0.557}, "magnetic_order": "ferromagnetic", "notes_on_the_results": {"notes": ["Its formation energy is from fcc Rh (space group Fm-3m), antiferromagnetic distorted δ-Mn (space group I4/mmm, not its usual form) and Ge (space group Fd-3m)."]}}, {"method": "OFR2", "program": "VASP 6.6.1", "notes": ["In our tests this functional took one or more elements, which it isn't run on, to energies that seem too low by over 0.1 eV per atom. A compound could do the same."], "values": {"formation energy": -0.452}, "magnetic_order": "antiferromagnetic"}, {"method": "revTPSS", "program": "VASP 6.6.1", "notes": ["In our tests this functional took one or more elements, which it isn't run on, to energies that seem too low by over 0.1 eV per atom. A compound could do the same."], "values": {"formation energy": -0.522}, "magnetic_order": "antiferromagnetic"}, {"method": "r²SCAN", "program": "our DFT code", "values": {"formation energy": -0.586, "cohesive energy": 5.08}, "magnetic_order": "ferromagnetic", "vCPU_hours": 0.3, "longest_run": "Our DFT code, r²SCAN relaxation (8 atoms, 384 k-points, spin-polarised, 5 steps): 18 s on 16 vCPUs (Intel Xeon)", "notes_on_the_results": {"notes": ["Its formation energy is from fcc Rh (space group Fm-3m), antiferromagnetic δ-Mn (space group Im-3m, lower in r²SCAN than its usual form) and Ge (space group Fd-3m)."]}}, {"method": "r²SCAN", "program": "VASP 6.6.1", "values": {"formation energy": -0.587, "cohesive energy": 5.07}, "magnetic_order": "ferromagnetic", "notes_on_the_results": {"notes": ["Its formation energy is from fcc Rh (space group Fm-3m), antiferromagnetic δ-Mn (space group Im-3m, lower in r²SCAN than its usual form) and Ge (space group Fd-3m)."]}}, {"method": "r²SCAN", "program": "ABINIT 10.8.3", "values": {"formation energy": -0.575}, "magnetic_order": "ferromagnetic", "notes_on_the_results": {"notes": ["Its formation energy is from fcc Rh (space group Fm-3m), antiferromagnetic δ-Mn (space group Im-3m, lower in r²SCAN than its usual form) and Ge (space group Fd-3m)."]}}, {"method": "r²SCAN+D3", "program": "our DFT code", "values": {"formation energy": -0.605}, "magnetic_order": "ferromagnetic", "vCPU_hours": 0.39, "longest_run": "Our DFT code, r²SCAN+D3 single point (16 atoms, 216 k-points, spin-polarised, light settings): 35 s on 4 vCPUs (Intel Xeon)"}, {"method": "r²SCAN+D4", "program": "our DFT code", "values": {"formation energy": -0.595}, "magnetic_order": "ferromagnetic", "vCPU_hours": 0.4, "longest_run": "Our DFT code, r²SCAN+D4 single point (8 atoms, 810 k-points, spin-polarised): 32 s on 4 vCPUs (Intel Xeon)"}, {"method": "r²SCAN+rVV10", "program": "our DFT code", "values": {"formation energy": -0.598, "cohesive energy": 5.39}, "magnetic_order": "ferromagnetic", "vCPU_hours": 0.37, "longest_run": "Our DFT code, r²SCAN+rVV10 single point (16 atoms, 128 k-points, spin-polarised, light settings): 26 s on 4 vCPUs (Intel Xeon)", "notes_on_the_results": {"notes": ["Its formation energy is from fcc Rh (space group Fm-3m), antiferromagnetic δ-Mn (space group Im-3m, lower in r²SCAN+rVV10 than its usual form) and Ge (space group Fd-3m)."]}}, {"method": "SCAN", "program": "VASP 6.6.1", "values": {"formation energy": -0.616}, "magnetic_order": "ferromagnetic"}], "hybrid functionals": [{"method": "B3LYP", "program": "our DFT code", "values": {"formation energy": -0.673}, "magnetic_order": "ferromagnetic", "vCPU_hours": 7.6, "longest_run": "Our DFT code, B3LYP relaxation (8 atoms, 256 k-points, spin-polarised, 6 steps): 9.3 min on 16 vCPUs (AMD EPYC)"}, {"method": "HSE06", "program": "our DFT code", "values": {"formation energy": -0.791}, "magnetic_order": "ferromagnetic", "vCPU_hours": 6.4, "longest_run": "Our DFT code, HSE06 relaxation (8 atoms, 256 k-points, spin-polarised, 5 steps): 14 min on 16 vCPUs (AMD EPYC)"}, {"method": "HSEsol", "program": "our DFT code", "values": {"formation energy": -0.813}, "magnetic_order": "ferromagnetic", "vCPU_hours": 8.6, "longest_run": "Our DFT code, HSEsol relaxation (8 atoms, 256 k-points, spin-polarised, 6 steps): 20 min on 16 vCPUs (AMD EPYC)"}, {"method": "PBE0", "program": "our DFT code", "values": {"formation energy": -0.827}, "magnetic_order": "ferromagnetic", "vCPU_hours": 5.8, "longest_run": "Our DFT code, PBE0 relaxation (8 atoms, 256 k-points, spin-polarised, 6 steps): 8.6 min on 16 vCPUs (AMD EPYC)"}, {"method": "r²SCAN0", "program": "our DFT code", "values": {"formation energy": -0.866}, "magnetic_order": "ferromagnetic", "vCPU_hours": 9.4, "longest_run": "Our DFT code, r²SCAN0 relaxation (8 atoms, 256 k-points, spin-polarised, 6 steps): 18 min on 16 vCPUs (Intel Xeon)"}, {"method": "r²SCANh", "program": "our DFT code", "values": {"formation energy": -0.709}, "magnetic_order": "ferromagnetic", "vCPU_hours": 6.2, "longest_run": "Our DFT code, r²SCANh relaxation (8 atoms, 256 k-points, spin-polarised, 4 steps): 6.7 min on 16 vCPUs (AMD EPYC)"}], "the RPA": [{"method": "RPA", "program": "VASP 6.6.1", "structure_from": "r²SCAN", "magnetic_order_of_its_ground_state": "ferromagnetic", "qualified_as": {"formation energy": "from α-Mn"}, "uncertainty_of_the_calculation": {"formation energy": 0.05, "cohesive energy": 0.15}, "notes": ["In our two tests on magnetic alloys the RPA was no surer than r²SCAN.", "The RPA's orbitals, r²SCAN's and not PBEsol's, were chosen here partly because they matched measured energies and volumes slightly better, in tests that may have included this crystal."], "values": {"formation energy": -0.56, "cohesive energy": 4.97}}]}, "without_a_value": [{"methods": ["PBE+U in our DFT code"], "why": "Our set-up doesn't run it: PBE+U's Hubbard U and elements' energies were fitted to oxides, and don't hold in an alloy."}, {"methods": ["r²SCAN-L in VASP"], "why": "Our set-up doesn't run it."}, {"methods": ["AFQMC on cohesion, on r²SCAN in our DFT code"], "why": "Our set-up doesn't run it: As it's set up here, AFQMC walks closed shells at one k-point, so it takes only an insulator without moments, and this crystal isn't one."}, {"methods": ["diffusion Monte Carlo on cohesion, on r²SCAN in our DFT code"], "why": "Our set-up doesn't run it: As it's set up here, diffusion Monte Carlo takes only an insulator without moments, and this crystal isn't one."}], "notes_on_the_results": {"notes_on_several_methods": [{"methods": ["LDA", "AM05", "BLYP", "PBE", "PBEsol", "revPBE", "RPBE", "BEEF-vdW", "optB86b-vdW", "optB88-vdW", "PBE+D3", "rev-vdW-DF2", "revPBE+D3", "rVV10", "vdW-DF-cx", "vdW-DF2", "vdW-DF3-opt2", "OFR2", "revTPSS"], "note": "Its relaxed structure has space group I4/mmm."}, {"methods": ["BLYP", "PBE", "PBEsol", "revPBE", "RPBE", "BEEF-vdW"], "note": "Its formation energy is from fcc Rh (space group Fm-3m), α-Mn (space group I-43m, taken as ferrimagnetic, unlike the real metal) and Ge (space group Fd-3m)."}, {"methods": ["optB86b-vdW", "optB88-vdW", "PBE+D3", "rev-vdW-DF2", "revPBE+D3", "rVV10", "vdW-DF2", "OFR2", "revTPSS"], "note": "Its formation energy is from fcc Rh (space group Fm-3m), antiferromagnetic γ-Mn (space group I4/mmm, not its usual form) and Ge (space group Fd-3m)."}, {"methods": ["LAK", "r²SCAN+D3", "r²SCAN+D4", "SCAN", "B3LYP", "HSE06", "HSEsol", "PBE0", "r²SCAN0", "r²SCANh"], "note": "Its formation energy is from fcc Rh (space group Fm-3m), antiferromagnetic δ-Mn (space group Im-3m, not its usual form) and Ge (space group Fd-3m)."}]}}